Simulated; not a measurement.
{"material": "Cr₃Ga on diamond(110)", "family": "contacts to diamond", "design": {"semiconductor": "diamond", "face": "(110)", "contact": "Cr3Ga", "termination": null}, "name": "Cr₃Ga on diamond(110)", "semiconductor": "diamond", "semiconductor_face": "(110)", "contact": "Cr3Ga", "contact_structure": "relaxed from COD 1524415", "contact_space_group": "Pm-3n", "spin": "none, so any magnetic order is left out", "terminating_element": null, "segregated_element": null, "method": "Periodic cells of alternating semiconductor and contact, each with two interfaces and its own orientation of the contact, which takes the strain. The learned potential PET-MAD chose each cell's endings and arrangement. Our DFT code then relaxed all but the semiconductor's middle in r²SCAN (PAW, 480 eV). A barrier joins r²SCAN's Fermi level to the bulk's HSE06 band edges through the electrostatic potential in that middle, with spin–orbit coupling in the valence edge. It and the interface energy are means of the cell's two interfaces. The interface energy is against the bulk semiconductor and the strained contact, whose strain energy is the learned potential's, at the chemical potentials given, which are in the middle of any range that is left free, and against the pure element for any added atoms. That with no reservoir has each cell at the potentials that favour it least, of those that the two crystals allow. A relaxation has settled once its forces are under 0.12 eV/Å and the next step promises under 0.03 eV, or once they are under 0.35 eV/Å and two steps have gained under 0.03 eV.", "check_against_measurements": {"summary": "This method failed its comparison with measurements on such contacts. Against published hole barriers of 38 contacts on bare or terminated diamond, it was 0.62 eV off (root mean square), and 0.31 eV too high on average. The difference between two contacts or terminations was 0.66 eV off, which ties with the 0.67 eV of predicting none. Compounds and interface energies are unchecked. That comparison came before terminated faces were made to keep their order, and a rerun of most of those cases was no better. The calculated gap is 5.30 eV, against a measured 5.47 (as quoted by Baumann and Nemanich, Journal of Applied Physics 83, 2072, 1998). So these values are this method's, and aren't known to be a real contact's.", "properties": {}}, "notes": ["with one cell, the barrier is that of the arrangement found, and another search could give a different one", "every interface is clean and at 0 K; the search lets the outer 3 to 4 Å of each crystal mix, which for a reactive metal can take up most or all of the contact, as that may be only 11 Å thick", "the search is short and can miss the lowest arrangement, and the barriers have no image lowering or band bending", "the k-mesh is shifted to leave out the zone's centre, so states at a band's very edge aren't sampled; a negative barrier means that the Fermi level lies in the band, and its size is rough", "VASP supplied the band edges' small steps from the k-mesh to the true extrema, and the spin–orbit shift"], "electron_barrier_eV": 4.17, "hole_barrier_eV": 1.13, "hse06_band_gap_eV": 5.3, "interface_energy_J_per_m2": 3.97, "interface_energy_with_no_reservoir_J_per_m2": 3.99, "values_are": "means over the cells", "cells_without_a_result": 0, "barrier_standard_error_eV": 0.14, "barrier_standard_error_is": "from the 0.14 eV by which such a contact's cells usually scatter", "chemical_potentials_against_the_elements_eV": {"C": 0.0, "Cr": -0.03, "Ga": -0.1}, "cells": [{"contact_face": "(110)", "contact_strains_percent": [-4.2, -4.2], "area_angstrom2": 26.9, "formula": "C78Cr26Ga8", "electron_barrier_eV": 4.17, "hole_barrier_eV": 1.13, "interface_energy_J_per_m2": 3.97, "k_mesh": [6, 4, 1], "largest_force_eV_per_angstrom": 0.303, "relaxation_settled": true, "thickest_mixed_layer_angstrom": 0.0, "contact_atoms": 34, "contact_atoms_over_3.6_angstrom_from_the_semiconductors": 22, "structure_from_the_learned_potential": {"lattice_angstrom": [[2.518, 3.561, 0.0], [-5.035, 3.561, 0.0], [1.27, 1.789, 31.014]], "species": ["Cr", "Cr", "Ga", "Ga", "Cr", "Cr", "Cr", "Cr", "C", "C", "C", "C", "C", "C", "C", "C", "C", "C", "C", "C", "C", "C", "C", "C", "C", "C", "C", "C", "C", "C", "C", "C", "C", "C", "C", "C", "C", "C", "C", "C", "C", "C", "C", "C", "C", "C", "C", "C", "C", "C", "C", "C", "C", "C", "C", "C", "C", "C", "C", "C", "C", "C", "C", "C", "C", "C", "C", "C", "C", "C", "C", "C", "C", "C", "C", "C", "C", "C", "C", "C", "C", "C", "C", "C", "C", "C", "Cr", "Cr", "Cr", "Cr", "Ga", "Ga", "Cr", "Cr", "Cr", "Cr", "Cr", "Cr", "Ga", "Ga", "Cr", "Cr", "Cr", "Cr", "Cr", "Cr", "Ga", "Ga", "Cr", "Cr", "Cr", "Cr"], "cartesian_positions_angstrom": [[-2.556, 3.289, -10.738], [-2.575, 5.954, -10.72], [0.494, 1.133, -9.887], [-0.552, 4.538, -9.882], [-1.283, 2.421, -8.772], [1.244, 3.25, -8.591], [-3.852, 2.815, -8.548], [-2.566, 4.528, -8.392], [0.001, 2.615, -6.953], [-2.527, 2.66, -6.925], [-1.268, 1.77, -6.913], [-3.753, 5.364, -6.887], [-1.3, 5.373, -6.849], [-2.537, 6.248, -6.841], [-0.008, 3.553, -5.698], [1.248, 4.438, -5.684], [-1.26, 4.437, -5.666], [-2.518, 3.575, -5.662], [-3.775, 4.452, -5.652], [-0.002, 0.036, -5.647], [-0.003, 2.67, -4.415], [-1.263, 1.783, -4.41], [-2.517, 2.667, -4.412], [-1.256, 5.344, -4.398], [1.261, 1.791, -4.401], [-2.516, 6.238, -4.4], [-2.518, 3.561, -3.147], [-1.259, 4.451, -3.147], [-2.518, 7.121, -3.147], [-3.777, 4.451, -3.147], [0.0, 3.561, -3.147], [-1.259, 0.89, -3.147], [-1.259, 5.341, -1.888], [-2.518, 2.67, -1.888], [-3.777, 5.341, -1.888], [-2.518, 6.231, -1.888], [-1.259, 1.78, -1.888], [0.0, 2.67, -1.888], [-2.518, 3.561, -0.629], [-1.259, 4.451, -0.629], [-2.518, 7.121, -0.629], [-3.777, 4.451, -0.629], [0.0, 3.561, -0.629], [1.259, 4.451, -0.629], [-1.259, 5.341, 0.629], [-2.518, 2.67, 0.629], [-3.777, 5.341, 0.629], [-2.518, 6.231, 0.629], [-1.259, 1.78, 0.629], [0.0, 2.67, 0.629], [-2.518, 3.561, 1.888], [-1.259, 4.451, 1.888], [-2.518, 7.121, 1.888], [-3.777, 4.451, 1.888], [0.0, 3.561, 1.888], [1.259, 4.451, 1.888], [-1.259, 5.341, 3.147], [-2.518, 2.67, 3.147], [-3.777, 5.341, 3.147], [-2.518, 6.231, 3.147], [-1.259, 1.78, 3.147], [0.0, 2.67, 3.147], [-5.043, 3.561, 4.398], [-2.529, 3.559, 4.407], [-3.786, 4.451, 4.401], [-1.268, 4.446, 4.403], [-0.01, 3.558, 4.41], [1.249, 4.449, 4.41], [-2.52, 6.24, 5.655], [1.255, 1.788, 5.652], [-1.257, 5.342, 5.655], [-2.519, 2.673, 5.672], [-1.269, 1.779, 5.674], [-0.009, 2.668, 5.672], [0.006, 0.035, 6.908], [-3.763, 4.452, 6.906], [-2.508, 3.57, 6.93], [-1.253, 4.438, 6.928], [1.254, 4.438, 6.946], [-0.002, 3.552, 6.953], [-2.525, 6.245, 8.104], [-1.289, 5.373, 8.112], [-3.741, 5.36, 8.148], [-1.252, 1.758, 8.186], [-2.511, 2.651, 8.19], [0.013, 2.614, 8.215], [-2.552, 4.535, 9.65], [-3.84, 2.822, 9.81], [1.26, 3.276, 9.848], [-1.274, 2.422, 10.043], [-0.546, 4.545, 11.148], [0.512, 1.146, 11.149], [-2.564, 5.967, 11.983], [-2.545, 3.297, 12.002], [-0.034, 2.848, 12.863], [-1.287, 1.072, 12.858], [-3.815, 4.182, 13.584], [-1.298, 5.084, 13.574], [-1.936, 2.862, 14.485], [1.864, 2.84, 14.486], [-0.031, 4.185, 15.337], [-0.044, 1.52, 15.337], [-2.555, 4.631, 16.138], [-3.814, 2.851, 16.138], [-1.29, 2.405, 16.939], [1.216, 3.299, 16.94], [0.605, 1.059, 17.792], [-0.677, 4.643, 17.791], [-2.556, 5.961, 18.694], [-2.556, 3.303, 18.704], [-0.029, 2.852, 19.414], [-1.294, 1.067, 19.412]]}, "structure_relaxed_in_r2scan": {"lattice_angstrom": [[2.518, 3.561, 0.0], [-5.035, 3.561, 0.0], [1.262, 1.773, 31.13]], "species": ["Cr", "Cr", "Ga", "Ga", "Cr", "Cr", "Cr", "Cr", "C", "C", "C", "C", "C", "C", "C", "C", "C", "C", "C", "C", "C", "C", "C", "C", "C", "C", "C", "C", "C", "C", "C", "C", "C", "C", "C", "C", "C", "C", "C", "C", "C", "C", "C", "C", "C", "C", "C", "C", "C", "C", "C", "C", "C", "C", "C", "C", "C", "C", "C", "C", "C", "C", "C", "C", "C", "C", "C", "C", "C", "C", "C", "C", "C", "C", "C", "C", "C", "C", "C", "C", "C", "C", "C", "C", "C", "C", "Cr", "Cr", "Cr", "Cr", "Ga", "Ga", "Cr", "Cr", "Cr", "Cr", "Cr", "Cr", "Ga", "Ga", "Cr", "Cr", "Cr", "Cr", "Cr", "Cr", "Ga", "Ga", "Cr", "Cr", "Cr", "Cr"], "cartesian_positions_angstrom": [[-2.547, 3.296, -10.79], [-2.533, 5.958, -10.748], [0.497, 1.147, -9.913], [-0.485, 4.532, -9.902], [-1.244, 2.455, -8.754], [1.268, 3.205, -8.577], [-3.9, 2.771, -8.579], [-2.548, 4.471, -8.439], [0.01, 2.616, -6.94], [-2.522, 2.665, -6.94], [-1.249, 1.769, -6.914], [-3.735, 5.359, -6.882], [-1.311, 5.384, -6.851], [-2.535, 6.255, -6.82], [-0.006, 3.557, -5.695], [1.246, 4.445, -5.68], [-1.262, 4.438, -5.676], [-2.517, 3.564, -5.67], [-3.767, 4.453, -5.655], [-0.0, 0.047, -5.648], [-0.006, 2.667, -4.415], [-1.267, 1.781, -4.41], [-2.521, 2.664, -4.41], [-1.264, 5.342, -4.403], [1.261, 1.789, -4.4], [-2.519, 6.243, -4.401], [-2.518, 3.561, -3.147], [-1.259, 4.451, -3.147], [-2.518, 7.121, -3.147], [-3.777, 4.451, -3.147], [0.0, 3.561, -3.147], [-1.259, 0.89, -3.147], [-1.259, 5.341, -1.888], [-2.518, 2.67, -1.888], [-3.777, 5.341, -1.888], [-2.518, 6.231, -1.888], [-1.259, 1.78, -1.888], [0.0, 2.67, -1.888], [-2.518, 3.561, -0.629], [-1.259, 4.451, -0.629], [-2.518, 7.121, -0.629], [-3.777, 4.451, -0.629], [0.0, 3.561, -0.629], [1.259, 4.451, -0.629], [-1.259, 5.341, 0.629], [-2.518, 2.67, 0.629], [-3.777, 5.341, 0.629], [-2.518, 6.231, 0.629], [-1.259, 1.78, 0.629], [0.0, 2.67, 0.629], [-2.518, 3.561, 1.888], [-1.259, 4.451, 1.888], [-2.518, 7.121, 1.888], [-3.777, 4.451, 1.888], [0.0, 3.561, 1.888], [1.259, 4.451, 1.888], [-1.259, 5.341, 3.147], [-2.518, 2.67, 3.147], [-3.777, 5.341, 3.147], [-2.518, 6.231, 3.147], [-1.259, 1.78, 3.147], [0.0, 2.67, 3.147], [-5.042, 3.559, 4.4], [-2.517, 3.562, 4.405], [-3.781, 4.446, 4.399], [-1.26, 4.454, 4.41], [-0.007, 3.556, 4.413], [1.25, 4.449, 4.41], [-2.52, 6.235, 5.653], [1.26, 1.781, 5.655], [-1.255, 5.343, 5.669], [-2.512, 2.666, 5.666], [-1.264, 1.775, 5.676], [-0.004, 2.666, 5.68], [0.008, 0.033, 6.905], [-3.762, 4.447, 6.913], [-2.512, 3.555, 6.932], [-1.258, 4.429, 6.937], [1.257, 4.436, 6.943], [0.002, 3.554, 6.963], [-2.531, 6.245, 8.079], [-1.306, 5.376, 8.112], [-3.731, 5.35, 8.143], [-1.245, 1.758, 8.178], [-2.516, 2.656, 8.202], [0.014, 2.605, 8.201], [-2.543, 4.462, 9.7], [-3.897, 2.764, 9.839], [1.274, 3.199, 9.838], [-1.239, 2.448, 10.016], [-0.481, 4.525, 11.162], [0.501, 1.14, 11.172], [-2.529, 5.951, 12.008], [-2.543, 3.29, 12.049], [-0.021, 2.84, 12.92], [-1.276, 1.058, 12.928], [-3.802, 4.174, 13.626], [-1.28, 5.07, 13.605], [-1.928, 2.855, 14.535], [1.887, 2.823, 14.532], [-0.01, 4.167, 15.392], [-0.031, 1.511, 15.391], [-2.538, 4.618, 16.192], [-3.797, 2.838, 16.196], [-1.27, 2.387, 16.997], [1.227, 3.291, 16.998], [0.628, 1.043, 17.857], [-0.669, 4.636, 17.855], [-2.543, 5.955, 18.764], [-2.539, 3.289, 18.785], [-0.018, 2.838, 19.462], [-1.28, 1.06, 19.469]]}}], "run_times": ["structure search with the learned potential PET-MAD (112 atoms): 798 s on 16 vCPUs (AMD EPYC).", "r²SCAN relaxation in our DFT code (112 atoms): 231 s on 16 vCPUs (Intel Xeon).", "r²SCAN single point in our DFT code (112 atoms): 525 s on 16 vCPUs (Intel Xeon)."]}